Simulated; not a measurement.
{"formula": "SrCaYBiO6", "space_group": "P-1", "property": "lattice thermal conductivity", "of": {"temperature_K": 300}, "method": {"name": "the phonons' Boltzmann equation with three-phonon, four-phonon and isotope scattering, and wave-like tunnelling between branches, on forces from r²SCAN", "program": "The DFT code, phono3py 4.13 and FourPhonon 1.3, with our own scripts for the force constants", "known_error": "In our test of r²SCAN near 300 K on 7 crystals with such strongly damped phonons, it was typically a factor of 1.4 from the measured value, and mostly too low."}, "notes": ["Sr and Ca are ordered here on sites with like surroundings, over which a real sample may mix them at random. The conductivity is the ordered model's. Scattering by disorder is left out, so the disordered alloy's may be several times lower, above all where it mixes unlike masses.", "The conductivity is a mean over directions, for the perfect lattice as it is at 0 K, whether or not that survives to this temperature.", "The force constants were fitted to the forces in 142 randomly displaced supercells, with Born charges found by perturbation theory with r²SCAN.", "The strongest bonds set the cubic forces' share, which says little of a loosely held atom.", "The carriers' medians are weighted by the heat that each mode carries, and that of the free path needn't be the product of the other two. These medians follow whichever modes still carry the heat, so more scattering can raise them.", "Branches are counted from the lowest at each wavevector.", "The phonons' mesh has 315 wavevectors, and a listed mode's share of the heat is that of all its equivalent wavevectors together. The modes nearest Γ also stand for the longer waves that the mesh misses, so their shares, and those of the lowest frequencies, depend on the mesh. The four-phonon rates are sampled at random, so the lifetime and share of a mode that is scattered mostly that way can be far off.", "Tunnelling between branches is in the conductivity, and is left out of the shares of the heat and of the medians.", "An element's sites are numbered in the order in which the structure lists them.", "Wavevectors q are in the reciprocal axes of the conventional cell.", "The vibrations are calculated without spin–orbit coupling, which can shift them with such heavy atoms.", "The remaining notes are on the crystal's structure and ground state.", "The gap in r²SCAN is typically 20 to 30% too narrow, by our tests."], "caution": "Some of these results are doubtful; see the notes after them.", "values": {"conductivity_W_per_m_K": 2.3, "conductivity_by_axis_W_per_m_K": {"a": 2.3, "b": 2.1, "c": 2.4}, "isotopically_pure_conductivity_W_per_m_K": 2.3, "conductivity_in_100_nm_grains_W_per_m_K": 1.8, "conductivity_by_axis_within_one_100_nm_grain_W_per_m_K": {"a": 1.8, "b": 1.7, "c": 1.9}, "frequency_below_which_heat_is_carried_in_100_nm_grains_cm-1": {"50%": 61, "90%": 250}, "percent_of_heat_by_the_lowest_three_branches_in_100_nm_grains": 64, "lattice_thermal_diffusivity_mm2_per_s": 0.95, "isochoric_heat_capacity_MJ_per_m3_K": 2.39, "heat_carriers": {"median_free_path_nm": 26, "median_speed_km_per_s": 3.0, "median_lifetime_ps": 6.5, "percent_of_heat_capacity_that_carries_half_the_heat": 0.34}, "frequency_below_which_heat_is_carried_cm-1": {"50%": 49, "90%": 208}, "percent_of_heat_by_frequency_cm-1": {"0 to 50": 50, "50 to 100": 28, "100 to 150": 7, "150 to 200": 4, "200 to 250": 3, "250 to 300": 2, "over 300": 5}, "percent_of_heat_by_branch": {"1": 25, "2": 21, "3": 28, "4": 1, "5": 1, "6": 2, "7 to 60": 23}, "modes_that_carry_the_most_heat": [{"branch": 3, "at": "q = (1/9, 0, 0)", "equivalent_wavevectors": 2, "frequency_cm-1": 37, "speed_km_per_s": 5.7, "lifetime_ps": 25, "percent_of_heat": 6.3}, {"branch": 3, "at": "q = (0, 1/7, 0)", "equivalent_wavevectors": 2, "frequency_cm-1": 49, "speed_km_per_s": 5.9, "lifetime_ps": 14, "percent_of_heat": 5.0}, {"branch": 1, "at": "q = (0, 0, 1/5)", "equivalent_wavevectors": 2, "frequency_cm-1": 25, "speed_km_per_s": 3.1, "lifetime_ps": 43, "percent_of_heat": 4.5}, {"branch": 3, "at": "q = (0, 0, 1/5)", "equivalent_wavevectors": 2, "frequency_cm-1": 48, "speed_km_per_s": 5.8, "lifetime_ps": 12, "percent_of_heat": 4.1}, {"branch": 1, "at": "q = (1/9, 0, 0)", "equivalent_wavevectors": 2, "frequency_cm-1": 20, "speed_km_per_s": 3.1, "lifetime_ps": 43, "percent_of_heat": 3.3}, {"branch": 2, "at": "q = (1/9, 0, 0)", "equivalent_wavevectors": 2, "frequency_cm-1": 23, "speed_km_per_s": 3.5, "lifetime_ps": 24, "percent_of_heat": 2.2}, {"branch": 3, "at": "q = (1/9, 0, 1/5)", "equivalent_wavevectors": 2, "frequency_cm-1": 58, "speed_km_per_s": 5.4, "lifetime_ps": 8.7, "percent_of_heat": 2.1}, {"branch": 2, "at": "q = (0, 0, 1/5)", "equivalent_wavevectors": 2, "frequency_cm-1": 27, "speed_km_per_s": 3.3, "lifetime_ps": 18, "percent_of_heat": 2.1}], "heat_capacity_weighted_anharmonic_linewidth_percent_of_frequency": 4.3, "cubic_forces_at_classical_thermal_displacements_percent_of_harmonic": 16, "four_phonon_percent_of_heat_carrying_phonons_scattering": 22, "tunnelling_percent_of_conductivity": 24}, "structure": {"cell": {"a": 5.788, "b": 5.964, "c": 8.309, "alpha": 90.01, "beta": 89.86, "gamma": 89.89}, "sites": [["Sr", "2i", 0.0106, 0.5501, 0.2491], ["Ca", "2i", 0.4864, 0.0485, 0.2502], ["Y", "1a", 0, 0, 0], ["Y", "1h", 0.5, 0.5, 0.5], ["Bi", "1b", 0, 0, 0.5], ["Bi", "1e", 0.5, 0.5, 0], ["O", "2i", 0.1164, 0.0294, 0.7406], ["O", "2i", 0.1903, 0.2895, 0.4474], ["O", "2i", 0.2052, 0.3071, 0.045], ["O", "2i", 0.294, 0.8091, 0.4384], ["O", "2i", 0.3154, 0.7948, 0.063], ["O", "2i", 0.4062, 0.5585, 0.7589]], "relaxed_in": "r²SCAN", "starting_structure": "a calculated one from the Materials Project"}, "ground_state": {"method": "r²SCAN", "program": "dft", "energy_above_hull_meV_per_atom": 3, "magnetic_order": "none"}, "notes_on_the_results": {"notes": ["The conductivity would be 29% higher without four-phonon scattering, and unchanged in the relaxation-time approximation.", "Our own correction for the longest sound waves, which phono3py's mesh samples poorly, gives 15% of the conductivity.", "The grains' walls are taken to scatter every phonon. The conductivity in grains includes 0.54 W/(m K) of tunnelling, which was calculated again with the walls' scattering added to the modes' widths. The values by axis within one grain include tunnelling.", "Tunnelling isn't calculated again for the mean values without four-phonon scattering and with one isotope of each element, but is held at 0.54 W/(m K).", "By the fitted force constants, the lowest optical mode at Γ is 74 cm⁻¹, with 39% of its kinetic energy on O (13% on O2 and 13% on O3), 38% on Bi (20% on Bi2 and 19% on Bi1) and 14% on Ca; and the lowest mode of the waves that double the cell, at q = (1/2, 1/2, 0), is 39 cm⁻¹, moving the atoms mostly along c, with 37% of its kinetic energy on Ca, 26% on O (11% on O5 and 11% on O4), 20% on Bi (13% on Bi2) and 11% on Y. Under 40 cm⁻¹ the fit can be off by tens of cm⁻¹, and can hide a weak instability. A mode can be low because its atoms are heavy, so these shares needn't show which atom is held most loosely.", "At 300 K its phonons are strongly damped. Heat then also shifts their frequencies, which is left out, and can change the value by a third or more.", "A separate calculation of its harmonic spectrum, by frozen waves, found no imaginary mode at its own wavevectors.", "The remaining notes are on the crystal's structure and ground state.", "Learned potentials relaxed some other structures of this formula and put them higher, and DFT didn't calculate them, so one may still be lower."]}, "run_times": {"this_property": ["Drawing of randomly displaced supercells: 4 s on 4 vCPUs (Intel Xeon).", "r²SCAN single point, 116 runs: from 5 s (60 atoms, 6 k-points) to 38 s (100 atoms, 6 k-points) on 16 vCPUs, summing to 23 min.", "r²SCAN single point, 30 runs: from 13 s to 51 s (both of those: 60 atoms, 4 k-points) on 4 vCPUs, summing to 15 min.", "r²SCAN DFPT permittivity and Born charges with their ground state (20 atoms, 60 k-points, further k-points of its own for the field's response): 30 s on 16 vCPUs (Intel Xeon).", "phono3py and FourPhonon, phonon Boltzmann transport with three-phonon scattering and randomly sampled four-phonon processes, after a fit of force constants to given forces (20 atoms, 315 three-phonon q-points): 12 min on 16 vCPUs (Intel Xeon).", "Together these used 10 vCPU-hours."]}}